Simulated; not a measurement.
{"formula": "Pb3Al2F12", "space_group": "P2_1/c", "property": "band gap", "method": {"name": "HSE06, without phonons or spin–orbit coupling, but for the values that name the coupling", "program": "dft", "known_error": "In our tests on ten halides of Tl or Pb, HSE06 without spin–orbit coupling missed the measured gap by 0.3 eV on average, either way."}, "notes": ["The change that spin–orbit coupling makes to the gap is from HSE06 made self-consistent with it.", "HSE06's band edges weren't searched for again with the coupling, so its gap with that may really be narrower.", "In our tests on five halides of Tl or Pb, HSE06's gap with the coupling was 0.4 to 1.0 eV narrower than the measured one.", "Coordinates of k are in the reciprocal axes of the conventional cell."], "caution": "The crystal's structure or ground state is in some doubt; see the notes after the results.", "values": {"band_gap_eV": 6.65, "gap_type": "indirect", "valence_top_at": "zone-boundary point k = (0.5, 0, 0)", "conduction_bottom_at": "Γ", "least_direct_gap_eV": 6.69, "least_direct_gap_at": "Γ", "band_gap_with_spin_orbit_eV": 6.1, "least_direct_gap_with_spin_orbit_eV": 6.14}, "structure": {"cell": {"a": 9.424, "b": 9.576, "c": 13.72, "beta": 132.63}, "sites": [["Pb", "4e", 0.1554, 0.1158, 0.171], ["Pb", "4e", 0.2118, 0.5023, 0.0016], ["Pb", "4e", 0.2689, 0.7153, 0.2866], ["Al", "4e", 0.2285, 0.1383, 0.9183], ["Al", "4e", 0.4457, 0.6496, 0.6276], ["F", "4e", 0.052, 0.6338, 0.0576], ["F", "4e", 0.0659, 0.0819, 0.9372], ["F", "4e", 0.063, 0.2299, 0.3011], ["F", "4e", 0.1356, 0.0147, 0.7921], ["F", "4e", 0.2402, 0.7152, 0.4666], ["F", "4e", 0.28, 0.5351, 0.8417], ["F", "4e", 0.2995, 0.5967, 0.6599], ["F", "4e", 0.3382, 0.2363, 0.5489], ["F", "4e", 0.3427, 0.0815, 0.7179], ["F", "4e", 0.4015, 0.2022, 0.906], ["F", "4e", 0.4134, 0.0175, 0.0489], ["F", "4e", 0.4841, 0.6775, 0.1941]], "relaxed_in": "r²SCAN", "starting_structure": "a measured one from the Crystallography Open Database"}, "ground_state": {"method": "r²SCAN", "program": "dft", "energy_above_hull_meV_per_atom": 0, "band_gap_eV": 5.75, "band_gap_with_spin_orbit_eV": 5.19, "magnetic_order": "none"}, "notes_on_the_results": {"notes": ["The remaining notes are on the crystal's structure and ground state.", "The ground state's band edges weren't searched for again with spin–orbit coupling, so its gap with that may be too wide."]}, "run_times": {"this_property": ["HSE06 single point with band energies, 2 runs (68 atoms): 21 s (4 k-points, bands at 1 k-point) and 50 s (8 k-points, bands at 5 k-points) on 32 vCPUs (Intel Xeon).", "HSE06+SOC single point with band energies (68 atoms, 4 k-points, bands at 1 k-point): 2.8 min on 32 vCPUs (Intel Xeon).", "Together these used 2.1 vCPU-hours."]}}